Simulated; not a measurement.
{"material": "P4₂/n Ag₄SiO₄(101) on P6₃/mmc SrCuAs(11-20)", "family": "junctions of semiconductors and insulators", "design": {"substrate": "SrCuAs", "film": "Ag4SiO4", "fit": 1}, "method": "One abrupt interface between two stoichiometric slabs in vacuum, at 0 K, with the film strained to the substrate. Indices are on the axes of each space group's standard setting. Each crystal was relaxed beforehand in r²SCAN+rVV10 in VASP. The learned potential PET-MAD ranked its faces and endings, and with D3 chose the arrangement, and but for magnetic metals and some other magnets set the film's thinning and inner displacements and each slab's far face, which DFT holds as they are. r²SCAN+rVV10 in our DFT code (PAW, 480 eV, dipole correction) relaxed up to 6 Å on each side of the interface, and the same atoms of each slab alone, for up to three pairs of endings. The values are those of the pair with the highest work of separation less the cost of its two cuts, which is the potential's less what the bare slabs gain in DFT. Band edges are those of the unstrained bulk crystals in HSE06, plus any spin–orbit shift from r²SCAN in VASP, lined up by the atoms' potentials in each slab's middle, and followed to the interface along any field there.", "check_against_measurements": {"summary": "The valence offsets were compared with published measurements on 103 pairs, whatever face was measured, and the conduction offsets on 40, many of them derived from measured gaps. They were 0.91 and 0.93 eV off (root mean square). Half of the valence offsets were within 0.38 eV, but 19 missed by over 1 eV, and the worst by 3.9 eV. Sorted afterwards, those with a face that is said to be made neutral by a partly filled plane, or with a warning of a field, did no better than predicting no change, and those with a gap of over 6 eV were about 1.2 eV off. The work and the dipole are unchecked. About a fifth of the library was added after this comparison: most of its magnets, ordered alloys and semimetals, every crystal of over 24 atoms, and those with Pr, Nd or a noble gas.", "properties": {"valence offset": {"bar": "missed, with a mean error in a change of 0.92 eV, against a bar of 0.35 and 1.76 for predicting no change", "least_change_taken_as_resolved": "0.95 eV"}, "conduction offset": {"bar": "missed, with a mean error in a change of 0.70 eV, against a bar of 0.35 and 1.42 for predicting no change", "least_change_taken_as_resolved": "0.95 eV"}}}, "warnings": ["Nothing tests how far the two crystals would react in time, or whether this interface could be grown. Other faces, endings or oxygen contents can give very different values."], "caution": "Some of these results are doubtful; see the notes after them.", "substrate": {"formula": "SrCuAs", "space_group": "P6_3/mmc", "lattice_lengths_A": [4.242, 4.242, 8.512], "face": "(11-20)", "cells_in_the_ending": 1, "outer_planes_before_relaxing": "Sr₂Cu₂As₂, Sr₂Cu₂As₂ at 2.1 Å", "on_the_relaxed_bare_face": "each element's outermost atom lies at a depth of 0.0 Å for As, 0.0 Å for Sr and 0.3 Å for Cu", "hse06_gap_eV": 0.52, "r2scan_rvv10_gap_without_spin_orbit_coupling_eV": 0.11, "spin_orbit_coupling_included": true, "bare_ionisation_energy_eV": 3.35, "bare_electron_affinity_eV": 2.83}, "film": {"formula": "Ag4SiO4", "space_group": "P4_2/n", "lattice_lengths_A": [7.396, 7.396, 4.676], "face": "(101)", "cells_in_the_ending": 1, "outer_planes_before_relaxing": "AgO, Ag at 0.3 Å, AgO at 0.8 Å, AgO at 1.2 Å", "on_the_relaxed_bare_face": "each element's outermost atom lies at a depth of 0.0 Å for O, 0.1 Å for Ag and 1.4 Å for Si", "note": "The lattice lengths are the unstrained crystal's, and the bare levels the strained film's.", "hse06_gap_eV": 1.8, "r2scan_rvv10_gap_without_spin_orbit_coupling_eV": 0.93, "spin_orbit_coupling_included": true, "bare_ionisation_energy_eV": 5.96, "bare_electron_affinity_eV": 4.16}, "fit": "1 cell of Ag₄SiO₄(101) on 1 of SrCuAs(11-20), with [010] along [1-100], in 62.5 Å² and 174 atoms; the film is strained by −0.7% and −2.7% in the plane and +2.5% along its normal", "values": {"valence_offset_eV": -1.61, "conduction_offset_eV": -0.34, "work_of_separation_J_per_m2": 2.49, "shortest_distance_across_A": 1.97, "interface_dipole_eV": 0.99, "alignment": "staggered (type II), with the lower conduction edge in Ag₄SiO₄ and the higher valence edge in SrCuAs"}, "standard_errors": {"work_of_separation_J_per_m2": 0.01, "valence_offset_eV": 0.24, "conduction_offset_eV": 0.24, "interface_dipole_eV": 0.24, "shortest_distance_across_A": 0.02}, "definitions": {"valence_offset_eV": "The film's valence edge less the substrate's.", "conduction_offset_eV": "The film's conduction edge less the substrate's.", "work_of_separation_J_per_m2": "The energy to part the interface into two relaxed slabs, with the film still strained.", "shortest_distance_across_A": "The shortest distance between an atom of the substrate and one of the film.", "interface_dipole_eV": "How far joining raises the film's levels against the substrate's, from where a common vacuum level puts them.", "standard_errors": "Rough allowances for tied endings, a field in a slab, charge in r²SCAN's bands or a semimetal's gap on the k-mesh. They aren't statistical, and leave out the method's own error."}, "search": ["the learned potential PET-MAD, with D3's dispersion, relaxed 32 placings of 2 pairs of endings, and has a work of separation of 2.57 J/m² for this one", "SrCuAs ends, before relaxing and in one cell of its face, in Sr₂Cu₂As₂, Sr₂Cu₂As₂ at 2.1 Å", "Ag₄SiO₄ ends, before relaxing and in one cell of its face, in AgO, Ag at 0.3 Å, AgO at 0.8 Å, AgO at 1.2 Å"], "other_endings": ["in the same DFT with Ag₄SiO₄ ending in Ag, AgO at 0.8 Å, AgO at 1.3 Å, AgO at 1.7 Å, which ranks 0.05 J/m² behind: valence offset −1.36 eV, conduction offset −0.09 eV, dipole +1.24 eV and work of separation 2.47 J/m², with a bare ionisation energy of 5.96 eV for Ag₄SiO₄ and O–Cu nearest across (its joined cell's furthest atom, of Ag, moved 3.26 Å; less sure, for charge in r²SCAN's own bands, a rearranged joined cell and a rearranged bare slab)", "another pair of endings ties with the first, in this ranking or in the potential's alone, so its values could have come first"], "bonding": "shortest distance across 1.97 Å (O–Cu, the film's atom first); contacts within 1.17 times their covalent radii and 0.7 Å of both atoms' shortest: O–Cu 3.2 per nm² at 1.97–2.02 Å, O–Sr 8.0 per nm² at 2.49–2.90 Å, Ag–As 9.6 per nm² at 2.55–2.87 Å, Ag–Cu 1.6 per nm² at 2.67 Å, Ag–Sr 3.2 per nm² at 3.25–3.35 Å", "structure": {"cell_A": [[7.347, 0.0, 0.0], [0.0, 8.512, 0.0], [0.0, 0.0, 60.48]], "symbols": "Sr Sr Cu Cu As As Sr Sr Cu Cu As As Sr Sr Cu Cu As As Sr Sr Cu Cu As As Sr Sr Cu Cu As As Sr Sr Cu Cu As As Sr Sr Cu Cu As As Sr Sr Cu Cu As As Sr Sr Cu Cu As As Sr Sr Cu Cu As As Sr Sr Cu Cu As As Ag O Ag O Ag Ag O O Si Si O O Ag Ag O Ag O Ag Ag O Ag O Ag Ag O O Si Si O O Ag Ag O Ag O Ag Ag O Ag O Ag Ag O O Si Si O O Ag Ag O Ag O Ag Ag O Ag O Ag Ag O O Si Si O O Ag Ag O Ag O Ag Ag O Ag O Ag Ag O O Si Si O O Ag Ag O Ag O Ag Ag O Ag O Ag Ag O O Si Si O O Ag Ag O Ag O Ag", "substrate_atoms": 66, "positions_from_the_learned_potential_A": [[0.0, 8.51, 7.35], [0.0, 4.26, 7.35], [4.59, 2.13, 7.68], [2.76, 6.38, 7.67], [5.05, 6.38, 7.31], [2.3, 2.12, 7.31], [3.67, 8.51, 9.48], [3.67, 4.25, 9.48], [1.27, 2.13, 9.47], [6.08, 6.39, 9.47], [1.18, 6.38, 9.44], [6.16, 2.13, 9.44], [7.35, 8.51, 11.59], [0.0, 4.25, 11.59], [4.89, 2.13, 11.58], [2.45, 6.38, 11.58], [4.91, 6.38, 11.6], [2.44, 2.13, 11.6], [3.67, 0.0, 13.69], [3.67, 4.26, 13.69], [1.22, 2.13, 13.69], [6.12, 6.38, 13.69], [1.22, 6.38, 13.69], [6.12, 2.13, 13.69], [7.35, 0.0, 15.81], [7.35, 4.26, 15.81], [4.9, 2.13, 15.81], [2.45, 6.38, 15.81], [4.9, 6.38, 15.81], [2.45, 2.13, 15.81], [3.67, 0.0, 17.93], [3.67, 4.26, 17.93], [1.22, 2.13, 17.93], [6.12, 6.38, 17.93], [1.22, 6.38, 17.93], [6.12, 2.13, 17.93], [7.35, 0.0, 20.05], [7.35, 4.26, 20.05], [4.9, 2.13, 20.05], [2.45, 6.38, 20.05], [4.9, 6.38, 20.05], [2.45, 2.13, 20.05], [3.67, 0.0, 22.17], [3.67, 4.26, 22.17], [1.22, 2.13, 22.17], [6.12, 6.38, 22.17], [1.22, 6.38, 22.17], [6.12, 2.13, 22.17], [7.34, 0.0, 24.32], [7.35, 4.26, 24.32], [4.89, 2.13, 24.26], [2.44, 6.39, 24.29], [4.9, 6.38, 24.28], [2.45, 2.12, 24.27], [3.67, 8.5, 26.37], [3.67, 4.25, 26.35], [1.17, 2.12, 26.42], [6.16, 6.4, 26.42], [1.21, 6.39, 26.39], [6.13, 2.14, 26.32], [0.09, 8.4, 29.1], [7.34, 4.26, 28.81], [4.84, 2.05, 28.35], [2.51, 6.35, 28.44], [4.87, 6.39, 28.45], [2.49, 2.06, 28.45], [3.26, 5.89, 53.1], [6.25, 7.62, 53.17], [7.17, 0.9, 53.0], [0.74, 2.74, 52.84], [2.32, 8.39, 52.24], [6.55, 3.99, 52.23], [3.24, 2.01, 52.32], [5.2, 5.52, 51.9], [5.67, 7.11, 51.77], [2.0, 2.89, 51.79], [2.43, 4.45, 51.64], [4.32, 7.92, 51.3], [1.12, 6.0, 51.08], [4.75, 1.88, 50.85], [6.77, 7.17, 50.54], [0.56, 0.43, 50.16], [1.46, 2.38, 50.31], [4.33, 4.8, 50.02], [3.27, 7.58, 49.47], [6.02, 1.64, 49.15], [6.91, 3.55, 49.06], [0.7, 5.28, 48.74], [2.72, 2.07, 48.62], [6.39, 6.5, 48.19], [3.22, 4.5, 48.22], [5.06, 8.07, 47.8], [5.56, 1.1, 47.68], [1.94, 5.37, 47.69], [2.44, 6.92, 47.57], [4.29, 1.99, 47.15], [1.09, 8.46, 47.13], [4.81, 4.41, 46.78], [6.79, 1.17, 46.61], [0.62, 2.89, 46.28], [1.45, 4.84, 46.23], [4.31, 7.35, 45.92], [3.19, 1.55, 45.39], [6.05, 4.06, 45.09], [6.88, 6.01, 45.03], [0.71, 7.73, 44.71], [2.68, 4.5, 44.52], [6.4, 0.44, 44.18], [3.21, 6.92, 44.16], [5.06, 1.99, 43.75], [5.56, 3.53, 43.62], [1.94, 7.81, 43.64], [2.44, 0.84, 43.52], [4.29, 4.42, 43.1], [1.09, 2.38, 43.08], [4.81, 6.84, 42.73], [6.79, 3.61, 42.56], [0.62, 5.32, 42.23], [1.45, 7.27, 42.18], [4.31, 1.27, 41.87], [3.19, 3.98, 41.34], [6.05, 6.49, 41.04], [6.88, 8.44, 40.98], [0.71, 1.65, 40.65], [2.68, 6.93, 40.47], [6.4, 2.87, 40.13], [3.21, 0.84, 40.11], [5.06, 4.42, 39.7], [5.56, 5.96, 39.57], [1.94, 1.72, 39.59], [2.44, 3.27, 39.47], [4.29, 6.85, 39.05], [1.09, 4.81, 39.03], [4.81, 0.76, 38.68], [6.79, 6.04, 38.5], [0.62, 7.75, 38.18], [1.45, 1.19, 38.13], [4.31, 3.7, 37.82], [3.19, 6.42, 37.29], [6.05, 0.41, 36.99], [6.88, 2.36, 36.93], [0.71, 4.08, 36.6], [2.68, 0.85, 36.42], [6.4, 5.3, 36.08], [3.21, 3.27, 36.06], [5.06, 6.85, 35.64], [5.56, 8.4, 35.52], [1.94, 4.15, 35.53], [2.44, 5.7, 35.42], [4.3, 0.76, 34.92], [1.11, 7.23, 34.94], [5.11, 3.03, 34.84], [6.83, 8.5, 34.51], [0.57, 1.76, 34.24], [1.54, 3.63, 34.04], [4.17, 6.14, 33.72], [3.04, 0.4, 33.12], [7.19, 2.48, 32.05], [6.68, 4.58, 33.28], [0.44, 6.34, 32.49], [3.25, 3.49, 32.78], [6.34, 7.9, 32.29], [3.0, 5.82, 31.85], [5.0, 0.87, 31.58], [5.83, 2.23, 31.22], [1.65, 6.61, 31.43], [1.88, 8.24, 31.32], [4.87, 3.54, 31.41], [1.67, 2.22, 30.85], [5.2, 5.93, 30.94], [6.32, 2.12, 29.63], [3.48, 4.16, 29.61], [1.13, 6.18, 29.9], [3.78, 8.44, 29.76]], "relaxed_positions_A": [[0.0, 8.51, 7.35], [0.0, 4.26, 7.35], [4.59, 2.13, 7.68], [2.76, 6.38, 7.67], [5.05, 6.38, 7.31], [2.3, 2.12, 7.31], [3.67, 8.51, 9.48], [3.67, 4.25, 9.48], [1.27, 2.13, 9.47], [6.08, 6.39, 9.47], [1.18, 6.38, 9.44], [6.16, 2.13, 9.44], [7.35, 8.51, 11.59], [0.0, 4.25, 11.59], [4.89, 2.13, 11.58], [2.45, 6.38, 11.58], [4.91, 6.38, 11.6], [2.44, 2.13, 11.6], [3.67, 0.0, 13.69], [3.67, 4.26, 13.69], [1.22, 2.13, 13.69], [6.12, 6.38, 13.69], [1.22, 6.38, 13.69], [6.12, 2.13, 13.69], [7.35, 0.0, 15.81], [7.35, 4.26, 15.81], [4.9, 2.13, 15.81], [2.45, 6.38, 15.81], [4.9, 6.38, 15.81], [2.45, 2.13, 15.81], [3.67, 0.0, 17.93], [3.67, 4.26, 17.93], [1.22, 2.13, 17.93], [6.12, 6.38, 17.93], [1.22, 6.38, 17.93], [6.12, 2.13, 17.93], [7.35, 0.0, 20.05], [7.35, 4.26, 20.05], [4.9, 2.13, 20.05], [2.45, 6.38, 20.05], [4.9, 6.38, 20.05], [2.45, 2.13, 20.05], [3.67, 0.0, 22.17], [3.67, 4.26, 22.17], [1.22, 2.13, 22.17], [6.12, 6.38, 22.17], [1.22, 6.38, 22.17], [6.12, 2.13, 22.17], [7.35, -0.01, 24.33], [7.35, 4.26, 24.32], [4.89, 2.12, 24.26], [2.44, 6.38, 24.29], [4.9, 6.38, 24.28], [2.44, 2.12, 24.28], [3.68, 8.49, 26.36], [3.67, 4.25, 26.34], [1.17, 2.11, 26.41], [6.16, 6.39, 26.42], [1.21, 6.39, 26.4], [6.13, 2.13, 26.32], [0.08, 8.39, 29.1], [7.35, 4.26, 28.84], [4.85, 2.05, 28.33], [2.5, 6.35, 28.43], [4.88, 6.38, 28.45], [2.48, 2.05, 28.43], [3.27, 5.91, 53.11], [6.26, 7.64, 53.18], [7.18, 0.91, 53.01], [0.75, 2.75, 52.86], [2.33, 8.41, 52.26], [6.56, 4.01, 52.24], [3.26, 2.03, 52.33], [5.21, 5.54, 51.91], [5.68, 7.13, 51.78], [2.01, 2.9, 51.8], [2.44, 4.47, 51.65], [4.33, 7.94, 51.32], [1.13, 6.01, 51.09], [4.76, 1.9, 50.86], [6.78, 7.19, 50.55], [0.57, 0.44, 50.17], [1.47, 2.39, 50.32], [4.35, 4.82, 50.03], [3.29, 7.59, 49.48], [6.03, 1.65, 49.16], [6.92, 3.57, 49.07], [0.72, 5.29, 48.75], [2.73, 2.09, 48.64], [6.4, 6.51, 48.2], [3.23, 4.51, 48.23], [5.07, 8.08, 47.81], [5.57, 1.12, 47.69], [1.96, 5.39, 47.7], [2.45, 6.94, 47.58], [4.3, 2.01, 47.16], [1.1, 8.47, 47.14], [4.82, 4.42, 46.79], [6.8, 1.19, 46.62], [0.64, 2.9, 46.29], [1.46, 4.85, 46.24], [4.32, 7.36, 45.94], [3.21, 1.57, 45.41], [6.07, 4.08, 45.1], [6.89, 6.03, 45.05], [0.72, 7.74, 44.72], [2.69, 4.51, 44.54], [6.41, 0.45, 44.19], [3.23, 6.94, 44.17], [5.07, 2.0, 43.76], [5.57, 3.55, 43.64], [1.96, 7.82, 43.65], [2.45, 0.85, 43.53], [4.3, 4.44, 43.11], [1.1, 2.39, 43.09], [4.82, 6.86, 42.74], [6.8, 3.62, 42.57], [0.64, 5.33, 42.24], [1.46, 7.28, 42.19], [4.32, 1.28, 41.88], [3.21, 4.0, 41.36], [6.07, 6.51, 41.05], [6.89, 8.46, 41.0], [0.72, 1.66, 40.67], [2.69, 6.94, 40.48], [6.41, 2.88, 40.14], [3.23, 0.86, 40.12], [5.07, 4.43, 39.71], [5.57, 5.98, 39.58], [1.96, 1.74, 39.6], [2.45, 3.29, 39.48], [4.3, 6.87, 39.06], [1.1, 4.82, 39.04], [4.82, 0.77, 38.69], [6.8, 6.05, 38.52], [0.64, 7.76, 38.19], [1.46, 1.2, 38.14], [4.32, 3.71, 37.83], [3.21, 6.43, 37.3], [6.07, 0.43, 37.0], [6.89, 2.38, 36.94], [0.72, 4.09, 36.61], [2.69, 0.86, 36.43], [6.41, 5.32, 36.09], [3.23, 3.29, 36.07], [5.07, 6.86, 35.66], [5.57, 8.41, 35.53], [1.96, 4.17, 35.55], [2.45, 5.72, 35.43], [4.31, 0.78, 34.94], [1.13, 7.25, 34.94], [5.12, 3.03, 34.8], [6.84, 8.51, 34.51], [0.58, 1.76, 34.22], [1.53, 3.65, 34.06], [4.2, 6.16, 33.74], [3.09, 0.44, 33.11], [7.18, 2.51, 32.07], [6.7, 4.6, 33.25], [0.48, 6.38, 32.54], [3.21, 3.51, 32.78], [6.36, 7.9, 32.27], [3.02, 5.83, 31.9], [5.02, 0.86, 31.6], [5.82, 2.23, 31.23], [1.67, 6.63, 31.45], [1.92, 8.26, 31.33], [4.84, 3.53, 31.43], [1.66, 2.22, 30.85], [5.18, 5.89, 30.94], [6.31, 2.13, 29.65], [3.47, 4.15, 29.58], [1.16, 6.17, 29.94], [3.76, 8.47, 29.72]], "largest_force_eV_per_A": 0.011}, "notes_on_the_results": {"warnings": ["In r²SCAN's narrower gaps the two crystals' bands overlap, so charge that passes between them may make the offsets too small.", "The joined cell has rearranged, moving an atom of Ag in Ag₄SiO₄ by 2.9 Å, and another search could end elsewhere.", "The crystals have begun to react or mix, and the values include that. These atoms have lost at least half of their shortest bonds to their own crystal, and are bonded to the other: 1 Ag of Ag₄SiO₄ (from O to As).", "The calculated cell of Ag₄SiO₄ differs in shape from its measured one by over 5%, so the fit and the strains may not be the real crystal's."]}, "run_times": ["structure search with the learned potential PET-MAD and D3 (174 atoms): 616 s on 16 vCPUs (AMD EPYC).", "r²SCAN+rVV10 potentials and edges of a bulk crystal in our DFT code, 2 runs (6 to 18 atoms): 8 s each on 16 vCPUs (AMD EPYC).", "HSE06 band edges of a bulk crystal in our DFT code, 2 runs (6 to 18 atoms): 10 s each on 16 vCPUs (AMD EPYC).", "r²SCAN+rVV10 relaxation of a slab in our DFT code, 5 runs (66 to 174 atoms): 48 to 576 s each on 16 vCPUs (AMD EPYC, Intel Xeon).", "r²SCAN+rVV10 single point of a slab in our DFT code, 2 runs (174 atoms): 288 to 511 s each on 60 vCPUs (AMD EPYC, Intel Xeon).", "r²SCAN+rVV10 single point of a slab in our DFT code, 3 runs (66 to 108 atoms): 75 to 203 s each on 16 vCPUs (AMD EPYC, Intel Xeon)."]}